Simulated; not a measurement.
{"formula": "SrBi2Ta2O9", "space_group": "Cmc2_1", "property": "effective masses", "method": {"name": "r²SCAN+rVV10 without spin–orbit coupling or phonons, as the bare bands' conductivity masses, averaged over each edge's carriers at 300 K", "program": "The DFT code and BoltzTraP2 26.3.1"}, "notes": ["The layers lie in the bc plane.", "A carrier's mass is the harmonic mean over directions.", "The distance to the next band is the least at one k-point, among the states within 0.1 eV of the edge.", "Spin–orbit coupling on its heavy atoms can change the masses markedly.", "Values are capped at 50 mₑ. A heavier mass is only rough, and the interpolation's noise can make it far too light.", "Coordinates of k are in the reciprocal axes of the conventional cell.", "The remaining notes are on the crystal's structure and ground state.", "A crystal with this formula and space group has been made, but this one began from another, predicted structure, and needn't have the same arrangement of atoms.", "Without spin–orbit coupling, a wide gap in r²SCAN+rVV10 of an oxide of Bi is typically within about 10% of the measured edge of absorption.", "With spin–orbit coupling a gap in r²SCAN+rVV10 is usually too narrow, so it needn't be nearer the real one than the gap without."], "caution": "Some of these results are doubtful; see the notes after them.", "values": {"electron_mass_mₑ": 0.98, "electron_masses_by_direction_mₑ": {"along c": 0.51, "along b": 0.94, "along a": 21}, "electron_mass_within_layers_mₑ": 0.66, "electron_density_of_states_mass_mₑ": 3.3, "effective_density_of_conduction_states_at_300_K_per_cm3": 1.5e+20, "conduction_bottom_at": "near k = (0, 0.44, 0.36)", "distance_to_the_next_conduction_band_eV": 0.0, "hole_mass_mₑ": 4.6, "hole_masses_by_direction_mₑ": {"along c": 2.6, "along b": 3.8, "along a": "over 50"}, "hole_mass_within_layers_mₑ": 3.1, "hole_density_of_states_mass_mₑ": 7.3, "effective_density_of_valence_states_at_300_K_per_cm3": 4.9e+20, "valence_top_at": "Γ", "distance_to_the_next_valence_band_eV": 0.0}, "structure": {"cell": {"a": 30, "b": 5.529, "c": 5.512}, "sites": [["Sr", "4a", 0, 0.2452, 0], ["Bi", "8b", 0.1978, 0.2712, 0.564], ["Ta", "8b", 0.0691, 0.2536, 0.5001], ["O", "4a", 0, 0.2089, 0.5018], ["O", "8b", 0.0556, 0.5009, 0.7503], ["O", "8b", 0.0685, -0.0011, 0.2522], ["O", "8b", 0.131, 0.324, 0.5017], ["O", "8b", 0.2154, 0.39, 0.2151]], "relaxed_in": "r²SCAN+rVV10", "starting_structure": "a calculated one from the Materials Project"}, "ground_state": {"method": "r²SCAN+rVV10", "program": "dft", "energy_above_hull_meV_per_atom": 120, "magnetic_order": "none"}, "notes_on_the_results": {"notes": ["Holes, whose edge lies at Γ: 2.62 mₑ along c, 3.83 along b and 130 along a, with a harmonic mean of 4.61. Within the layers the mass runs from 2.62 mₑ along c to 3.83 along b, with a harmonic mean of 3.11. Their density-of-states mass, with all bands and valleys, is 7.30 mₑ. At the edge's own wavevector, the next band lies 0.03 eV lower. Among the states within 0.1 eV of the edge, that vertical distance falls to zero.", "With spin–orbit coupling the valence top is at a point near k = (0.17, 0, 0), so the holes' masses may differ from these.", "The remaining notes are on the crystal's structure and ground state.", "The crystal's relaxation moved far from the starting structure.", "The crystal lies 120 meV per atom above another structure of this formula, a measured one (COD 1525918) in space group Cmc2_1 too but with its atoms arranged differently."], "on_the_method": {"known_error": "We have no test on bands as narrow as its holes', whose masses depend strongly on the functional, and whose real carriers often hop as small polarons."}}, "run_times": {"this_property": ["r²SCAN+rVV10 single point with band energies, 6 runs (28 atoms, 20 k-points): from 21 s (bands at 30 k-points) to 2.0 min (bands at 320 k-points) on 16 vCPUs (AMD EPYC), summing to 9.5 min.", "r²SCAN+rVV10 single point with band energies (28 atoms, 20 k-points, bands at 2 k-points): 32 s on 4 vCPUs (AMD EPYC).", "BoltzTraP2, band interpolation and Boltzmann transport (28 atoms, 10 bands, 612 irreducible k-points): 17 s on 4 vCPUs (AMD EPYC).", "Together these used 2.6 vCPU-hours."]}}